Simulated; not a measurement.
{"formula": "FeCo2", "space_group": "I4/mmm", "property": "electric field gradients and quadrupole couplings", "method": {"name": "r²SCAN", "program": "dft", "known_error": "In our tests on 74 crystals, none a known magnet or with a U, 83 quadrupole couplings lay typically 10% from the measured ones, but small ones can be far off, and in four salts with nearly degenerate d orbitals Fe's Mössbauer splittings were mostly 1.6 to 3 times too large."}, "notes": ["The gradients are for atoms at rest. Vzz is the tensor's principal value of largest size. A coupling is the size of eQVzz/h, for the isotope's tabulated quadrupole moment Q (Stone, IAEA, INDC(NDS)-0833, 2021).", "The gradients are those of the magnetic state, whose order, uneven filling of the orbitals or slight distortion can give a site a gradient or an asymmetry that the structure's symmetry forbids. Where it makes a site's atoms differ, the largest is given. An NQR line leaves out the hyperfine field of that order, which would split it.", "The remaining notes are on the crystal's structure and ground state.", "r²SCAN puts the magnetic metals Cr, Fe and Co too low in energy beside many of their compounds, so one that has been made can seem unstable, most of all where that element is among its competing phases.", "r²SCAN can give a metal moments that are too large, or that the real one lacks, and can choose the wrong order."], "caution": "Some of these results are doubtful; see the notes after them.", "structure": {"cell": {"a": 2.504, "c": 10.635}, "sites": [["Fe", "2a", 0, 0, 0], ["Co", "4e", 0, 0, 0.3277]], "relaxed_in": "r²SCAN", "starting_structure": "a calculated one from the Alexandria database"}, "values": {"sites": {"Fe": {"Vzz_1e21_V_per_m2": 1.41, "asymmetry": 0.0}, "Co": {"Vzz_1e21_V_per_m2": -0.82, "asymmetry": 0.0, "Vzz_axis": "along c", "isotope": "59Co", "quadrupole_coupling_size_MHz": 8.35, "highest_NQR_line_MHz": 1.79}}}, "ground_state": {"method": "r²SCAN", "program": "dft", "energy_above_hull_meV_per_atom": 147, "magnetic_order": "ferromagnetic"}, "notes_on_the_results": {"notes": ["By Löwdin's projections, Co's d orbitals hold 7.78 electrons, and dxy + dx²−y² − (dxz + dyz)/2 − dz² is −0.02, with z along the axis of Vzz. These counts move charge from anions to cations, so they compare only between sites with like neighbours, and to about 0.03 electron. A positive imbalance makes Vzz more positive, but uneven p orbitals, which aren't counted, often outweigh it.", "At Fe, a coarser mesh of k-points may change the gradient by up to a quarter, or by 0.04 × 10²¹ V/m² where it is small.", "The remaining notes are on the crystal's structure and ground state.", "Another structure of this formula, one from Alexandria in space group P4/mmm, lies 135 meV per atom below the crystal."]}, "run_times": {"this_property": ["r²SCAN single point with electric field gradients, 2 runs (3 atoms, spin-polarised): 25 s (11,979 k-points) and 60 s (30,375 k-points) on 16 vCPUs (AMD EPYC).", "r²SCAN single point (3 atoms, 6,561 k-points, spin-polarised): 1.8 min on 4 vCPUs (Intel Xeon).", "Together these used 30 vCPU-minutes."]}}